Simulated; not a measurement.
{"material": "amorphous C₈₈H₁₂ at 3.004 g/cm³", "family": "covalent amorphous films", "design": {"base": "C", "second": "H", "second_percent": 12, "third": null, "third_percent": 0, "fourth": null, "fourth_percent": 0, "packing": 93}, "nominal_atomic_percent": {"C": 88.0, "H": 12.0}, "method": "One cell of this glass, which learned potentials quenched from the melt and DFT then relaxed. One cell's values scatter about the glass's. Springs hindered gas molecules from forming while it was hot, and where there is Si they also hinder any O from bonding to C or H. The density is an input. So fast a quench leaves far more dangling bonds than a real film has, and the composition may really crystallise or unmix. VASP then calculated the cells in r²SCAN+rVV10 at one k-point, without spin. A cell counts as relaxed if no force is over 0.15 eV/Å. A learned potential proposes how the ions follow a strain or a field, and directions in which it slides are pinned. That can leave one cell's modulus a fifth too high. The moduli are Voigt's averages, an upper bound. Neighbours are counted within 0.4 Å of the sum of their covalent radii but not across four-membered rings, and their means are over the atoms other than hydrogen. The mean bond length averages each kind of bond's median, and leaves out bonds to hydrogen. The formation energy is from the elements' crystals and molecules, whose runs had their own cutoff and k-meshes, with no correction. The electrons' responses are plain r²SCAN's. The spectrum is of independent electrons on a finer mesh, with the empty bands raised by HSE06's shift. The index is at 633 nm, from ε∞ in a finite field, with that spectrum's dispersion. A defect's absorption can pull a cell's index below √ε∞.", "check_against_measurements": {"summary": "Against measurements on deposited films, at their measured densities, this method's mean error, and its root-mean-square error in a change, were: Young's modulus 15% high and 31% (9 cases, and 4 with no value); index 31% high and 76% (10 cases, and 7 with no value); dielectric constant κ 4% low and 23% (13 cases, and 1 with no value). Over amorphous materials of all sorts, they were 1% high and 2% for 50 bond lengths, and 1% high and 13% for 53 coordination numbers. The index did no better than predicting no change. No formation energy or thermal conductivity was compared.", "properties": {"Young's modulus": {"bar": "missed, with an error in a change of 31%, against a bar of 22% and 143% for predicting no change", "least_change_taken_as_resolved": "37%"}, "dielectric constant κ": {"bar": "missed, with an error in a change of 23%, against a bar of 15% and 40% for predicting no change", "least_change_taken_as_resolved": "27%"}, "mean bond length": {"bar": "missed, with an error in a change of 2.7% among films, against a bar of 2% and 22% for predicting no change", "least_change_taken_as_resolved": "4%"}, "mean coordination number": {"bar": "missed, with an error in a change of 13% (15% among films), against a bar of 10% and 69% for predicting no change", "least_change_taken_as_resolved": "17%"}}, "failed": {"refractive index": "an error in a change of 76%, against a bar of 3.5% and 18% for predicting no change"}}, "atoms_in_the_cell": {"C": 98, "H": 14}, "density_g_per_cm3": 3.004, "youngs_modulus_gpa": 681.218, "mean_coordination": 3.755, "mean_bond_length_angstrom": 1.521, "formation_energy_ev_per_atom": 0.532, "pressure_gpa": 12.443, "bulk_modulus_gpa": 343.112, "shear_modulus_gpa": 291.343, "hse06_gap_between_levels_at_gamma_ev": 0.549, "failures": ["It gave no response to a field. Its gap in r²SCAN is under 0.25 eV, which is too narrow for a finite field."], "structure_from_the_learned_potential": {"cubic_cell_side_angstrom": 8.7, "positions_angstrom": {"C": [[7.348, 3.529, 2.559], [1.821, 0.652, 0.118], [3.573, 3.78, 6.182], [5.632, 7.734, 5.861], [4.208, 8.678, 3.596], [1.795, 3.155, 0.375], [7.067, 8.399, 0.582], [7.724, 8.044, 3.077], [7.851, 0.188, 6.11], [7.402, 1.314, 5.261], [5.607, 6.131, 0.669], [7.578, 7.391, 1.646], [0.956, 3.378, 3.095], [4.135, 2.973, 1.185], [0.361, 3.166, 0.727], [4.594, 1.631, 1.705], [2.859, 6.728, 8.565], [6.171, 3.266, 3.78], [6.738, 3.151, 0.266], [8.664, 7.41, 4.046], [5.018, 4.126, 1.766], [0.376, 2.885, 4.385], [4.31, 0.518, 8.022], [7.942, 6.704, 7.735], [2.067, 1.94, 8.088], [5.752, 3.339, 7.918], [2.26, 0.36, 4.995], [4.579, 7.985, 2.244], [2.903, 8.225, 4.168], [1.62, 5.14, 5.857], [6.539, 8.49, 6.83], [8.66, 2.822, 2.074], [0.227, 6.859, 1.187], [2.713, 0.057, 0.937], [0.572, 5.423, 1.436], [1.487, 2.678, 5.492], [6.065, 1.032, 4.629], [4.291, 1.534, 3.202], [8.463, 1.351, 1.857], [0.947, 2.064, 6.858], [0.413, 7.261, 8.407], [4.421, 5.454, 1.141], [0.107, 5.016, 5.676], [8.687, 4.484, 7.096], [3.938, 6.037, 5.969], [8.347, 1.587, 4.192], [2.177, 7.418, 6.632], [7.823, 4.768, 3.309], [3.564, 4.173, 7.707], [8.13, 4.145, 4.691], [2.278, 4.358, 8.307], [4.121, 0.389, 1.029], [8.042, 2.603, 8.573], [3.567, 1.86, 7.644], [3.576, 7.793, 7.497], [8.218, 0.77, 3.048], [3.695, 2.248, 6.146], [3.428, 5.342, 0.002], [1.362, 5.125, 7.446], [6.107, 2.161, 7.09], [4.506, 4.801, 5.473], [1.31, 8.419, 5.967], [3.335, 5.876, 3.326], [0.528, 0.124, 8.347], [6.511, 5.6, 3.016], [3.809, 6.66, 2.078], [5.992, 4.759, 5.82], [5.674, 6.426, 7.916], [5.711, 0.894, 7.383], [2.633, 1.809, 5.069], [2.616, 7.288, 1.3], [2.546, 6.347, 5.635], [8.424, 2.916, 7.16], [1.311, 7.338, 2.081], [5.378, 4.464, 3.208], [0.461, 0.6, 6.876], [6.21, 4.927, 7.302], [5.533, 2.0, 3.841], [1.59, 6.628, 7.784], [5.271, 8.606, 4.722], [2.452, 6.76, 4.16], [1.081, 6.611, 3.435], [7.623, 5.252, 7.741], [4.316, 3.08, 8.361], [4.64, 6.976, 6.825], [6.803, 7.516, 7.942], [2.244, 3.929, 5.607], [0.508, 5.094, 2.871], [6.443, 3.684, 1.434], [6.558, 6.29, 1.648], [0.021, 7.914, 5.309], [2.296, 2.91, 2.8], [4.303, 4.983, 4.009], [8.126, 0.826, 0.488], [7.191, 2.5, 6.169], [2.715, 3.065, 1.511], [3.119, 2.264, 3.722], [6.815, 3.641, 5.192]], "H": [[4.63, 1.93, 5.753], [7.552, 5.027, 0.101], [6.304, 6.968, 5.488], [2.673, 5.153, 2.833], [0.089, 4.545, 0.823], [8.352, 5.986, 5.69], [5.681, 1.598, 1.632], [6.331, 6.374, 3.748], [1.209, 8.383, 2.341], [6.135, 0.105, 0.891], [1.594, 5.304, 1.138], [6.408, 5.621, 5.328], [6.737, 8.099, 3.526], [5.633, 7.908, 2.267]]}}, "structure_relaxed_by_dft": {"cubic_cell_side_angstrom": 8.7, "positions_angstrom": {"C": [[7.321, 3.584, 2.59], [1.826, 0.62, 0.094], [3.553, 3.738, 6.201], [5.664, 7.719, 5.846], [4.202, 8.688, 3.598], [1.809, 3.093, 0.383], [7.052, 8.418, 0.547], [7.77, 8.132, 3.014], [7.866, 0.176, 6.093], [7.427, 1.301, 5.239], [5.61, 6.146, 0.673], [7.591, 7.439, 1.617], [0.946, 3.441, 3.111], [4.144, 2.965, 1.208], [0.41, 2.818, 0.819], [4.596, 1.629, 1.727], [2.862, 6.702, 8.558], [6.204, 3.295, 3.775], [6.732, 3.124, 0.289], [8.664, 7.442, 4.024], [5.011, 4.148, 1.781], [0.364, 2.926, 4.395], [4.327, 0.5, 8.023], [7.938, 6.702, 7.718], [2.085, 1.909, 8.085], [5.753, 3.324, 7.926], [2.248, 0.34, 4.99], [4.577, 7.99, 2.244], [2.898, 8.221, 4.159], [1.626, 5.12, 5.878], [6.545, 8.491, 6.804], [8.586, 2.949, 2.136], [0.24, 6.88, 1.18], [2.717, 0.039, 0.918], [0.524, 5.425, 1.437], [1.458, 2.651, 5.498], [6.092, 1.023, 4.609], [4.285, 1.541, 3.23], [8.627, 1.446, 1.75], [0.949, 2.047, 6.862], [0.414, 7.259, 8.397], [4.43, 5.454, 1.142], [0.111, 5.011, 5.705], [8.683, 4.455, 7.124], [3.974, 6.043, 5.897], [8.354, 1.625, 4.15], [2.195, 7.399, 6.633], [7.809, 4.841, 3.342], [3.551, 4.138, 7.718], [8.122, 4.174, 4.713], [2.258, 4.336, 8.332], [4.125, 0.381, 1.044], [8.006, 2.452, 8.587], [3.581, 1.832, 7.654], [3.578, 7.762, 7.484], [8.397, 0.835, 3.018], [3.677, 2.21, 6.155], [3.427, 5.314, 0.001], [1.359, 5.1, 7.45], [6.1, 2.16, 7.07], [4.475, 4.761, 5.497], [1.311, 8.382, 5.961], [3.325, 5.863, 3.315], [0.521, 0.116, 8.314], [6.51, 5.661, 3.035], [3.81, 6.657, 2.073], [5.97, 4.736, 5.833], [5.674, 6.433, 7.903], [5.705, 0.892, 7.352], [2.605, 1.781, 5.08], [2.628, 7.273, 1.286], [2.557, 6.335, 5.609], [8.426, 2.889, 7.185], [1.323, 7.352, 2.069], [5.391, 4.515, 3.232], [0.467, 0.58, 6.856], [6.204, 4.944, 7.309], [5.549, 2.005, 3.85], [1.592, 6.606, 7.78], [5.284, 8.597, 4.715], [2.444, 6.76, 4.145], [1.084, 6.629, 3.42], [7.616, 5.24, 7.742], [4.31, 3.051, 8.377], [4.659, 6.973, 6.797], [6.795, 7.514, 7.928], [2.232, 3.889, 5.64], [0.504, 5.152, 2.895], [6.431, 3.71, 1.433], [6.56, 6.332, 1.649], [0.007, 7.881, 5.31], [2.283, 2.917, 2.815], [4.317, 5.033, 4.045], [8.09, 0.869, 0.412], [7.2, 2.493, 6.157], [2.716, 3.055, 1.532], [3.096, 2.287, 3.753], [6.817, 3.643, 5.2]], "H": [[4.608, 1.895, 5.755], [7.519, 5.023, 0.094], [6.351, 6.941, 5.511], [2.678, 5.113, 2.82], [8.616, 4.744, 0.898], [8.362, 5.988, 5.743], [5.682, 1.583, 1.651], [6.286, 6.446, 3.75], [1.247, 8.399, 2.335], [6.109, 0.104, 0.861], [1.54, 5.268, 1.131], [6.353, 5.601, 5.323], [6.79, 8.248, 3.446], [5.635, 7.907, 2.273]]}}, "run_times": ["melt and quenches on learned NEPs in LAMMPS, and an anneal on PET-MAD-S 1.6, 6 runs (105 to 112 atoms): 6,331 to 8,435 s each on 4 vCPUs (AMD EPYC).", "r²SCAN+rVV10 relaxation in VASP, 5 runs (105 to 112 atoms): 239 to 781 s each on 16 vCPUs (AMD EPYC, Intel Xeon).", "r²SCAN response to a field in VASP (112 atoms): 1,168 s on 16 vCPUs (AMD EPYC).", "r²SCAN+rVV10 force constants in VASP (112 atoms): 645 s on 16 vCPUs (AMD EPYC).", "r²SCAN+rVV10 elastic constants in VASP, 5 runs (105 to 112 atoms): 457 to 1,356 s each on 16 vCPUs (AMD EPYC, Intel Xeon).", "HSE06 levels in VASP, 4 runs (106 to 112 atoms): 57 to 549 s each on 16 vCPUs (AMD EPYC, Intel Xeon).", "r²SCAN optical spectrum in VASP, 4 runs (106 to 112 atoms): 209 to 590 s each on 16 vCPUs (AMD EPYC).", "r²SCAN response to a field in VASP, with no result, 3 runs: 56 to 3,474 s each on 16 vCPUs (AMD EPYC)."]}